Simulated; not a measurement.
{"formula": "KEuSiS4", "space_group": "P2_1", "property": "the band gap in the modified Becke–Johnson potential, a semilocal stand-in for a hybrid", "method": {"name": "the mBJ potential, starting from the crystal as relaxed in r²SCAN", "program": "VASP 6.6.1", "run_in": "mBJ", "in_general": "Tran and Blaha's potential (2009) is made for gaps. It is self-consistent on the ground state's structure and magnetic order, without spin–orbit coupling. In our tests against measured gaps, it erred by 0.2 eV without bias for 29 common s–p semiconductors, where r²SCAN was 0.55 too low. mBJ averaged 0.7 too low for wide-gap insulators, 0.4 for empty d shells and 1.3 for copper(I). Open d shells can be far off. VASP gives the potential and its levels, and our own scripts find the band edges.", "caveats": ["In an insulator, potentials of this kind put the f levels of Eu too near the Fermi level. So a real gap that involves them usually comes out too small, and is often missing where the shell holds electrons. With a partly filled shell mBJ's gap can also depend on the program. In our four tests, VASP and an all-electron code differed by 0.2 eV with Gd, and by 0.6 to 1.2 with Eu or Np, in both directions.", "The ground state's runs didn't search the filling of the open d or f shell, so a state of lower energy, perhaps with a gap, may have been missed.", "The authors of mBJ fitted its two parameters to the measured band gaps of 23 solids, and this crystal may have been among them."]}, "notes": ["In an insulator, potentials of this kind put the f levels of Eu too near the Fermi level. So a real gap that involves them usually comes out too small, and is often missing where the shell holds electrons. With a partly filled shell mBJ's gap can also depend on the program. In our four tests, VASP and an all-electron code differed by 0.2 eV with Gd, and by 0.6 to 1.2 with Eu or Np, in both directions."], "structure": {"cell": {"a": 6.569, "b": 6.721, "c": 8.583, "beta": 107.27}, "sites": [["K", "2a", 0.2308, 0, 0.4341], ["Eu", "2a", 0.2665, 0.0304, 0.9449], ["Si", "2a", 0.2822, 0.482, 0.1807], ["S", "2a", 0.0856, 0.4328, 0.9378], ["S", "2a", 0.0894, 0.4787, 0.3373], ["S", "2a", 0.4833, 0.7539, 0.772], ["S", "2a", 0.4654, 0.7469, 0.2064]], "relaxed_in": "r²SCAN", "starting_structure": "a measured one from the Crystallography Open Database"}, "values": {"band_gap_in_mBJ_in_eV": 0.45, "excess_of_the_least_direct_gap_over_the_band_gap_in_mBJ_in_eV": 0.01}, "notes_on_the_results": {"notes": ["Band gap in mBJ, by VASP, on the structure and in the magnetic order that r²SCAN gave: 0.45 eV, indirect, from Γ to a point near k = (0, 0.3, 0.5). Both edges belong to the majority spin. The least direct gap within one spin is 0.46 eV, at the zone-boundary point k = (0, 0, 0.5). Here k is in the reciprocal axes of the conventional cell.", "The potential's strength c, which follows from the cell's mean of |∇ρ|/ρ, is 1.29. Becke and Johnson's own potential has c = 1.", "Band gap in r²SCAN itself, by our DFT code in the ground state: 0.06 eV, indirect, from Γ to a point near k = (0, 0.29, 0.5).", "Moments within atomic spheres in mBJ: Eu 6.11 μB (r²SCAN has 6.35)."]}, "run_times": {"this_calculation": ["VASP, mBJ ground state and band-edge search, including its r²SCAN start (14 atoms, 72 k-points, spin-polarised): 46 min on 16 vCPUs (Intel Xeon)."]}}